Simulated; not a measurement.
{"formula": "La3Zn2Sn", "space_group": "P-3m1", "property": "Mössbauer parameters", "of": {"nucleus": "119Sn"}, "method": {"name": "r²SCAN", "program": "dft", "known_error": "In our tests its isomer shifts missed 27 measured ones by 0.12 mm/s on average, and its splittings were typically a quarter off, and too large for tin(II)."}, "notes": ["The parameters are for atoms at rest. Velocities are for the γ ray of 23.87 keV. The splitting has the sign of eQVzz, for the excited level's tabulated quadrupole moment Q of −132 mb (Stone, IAEA, INDC(NDS)-0833, 2021).", "The isomer shift is against CaSnO₃ or SnO₂, from the density at the nucleus by a straight line that is fitted to the measured shifts of 27 sites. How well it ranks similar crystals hasn't been tested.", "Spin–orbit coupling is left out, which can move the gradients at and beside Sn. In our tests it moved some heavy elements' by next to nothing, and Bi's in Bi₂Se₃ by over half."], "values": {"sites": {"Sn": {"isomer_shift_mm_per_s": 2.0, "quadrupole_splitting_mm_per_s": -0.11, "Vzz_1e21_V_per_m2": 1.35, "asymmetry": 0, "Vzz_axis": "along c (towards a neighbouring La)"}}}, "structure": {"cell": {"a": 5.402, "c": 13.413}, "sites": [["La", "2c", 0, 0, 0.2406], ["La", "2d", "1/3", "2/3", 0.0771], ["La", "2d", "1/3", "2/3", 0.5852], ["Zn", "1a", 0, 0, 0], ["Zn", "1b", 0, 0, 0.5], ["Zn", "2d", "1/3", "2/3", 0.8449], ["Sn", "2d", "1/3", "2/3", 0.3314]], "relaxed_in": "r²SCAN", "starting_structure": "a calculated one from the Alexandria database"}, "ground_state": {"method": "r²SCAN", "program": "dft", "energy_above_hull_meV_per_atom": 70, "magnetic_order": "none"}, "notes_on_the_results": {"notes": ["By Löwdin's projections, Sn's valence shell holds 1.41 s and 3.11 p electrons, of which the p orbital along the axis of Vzz holds 1.04 electrons, and the two across it 1.04 each on average. These counts move charge from anions to cations, so they compare only between sites with like neighbours, and to about 0.03 electron. In our tests an imbalance of under 0.2 electron followed the gradient poorly. In a few test crystals an s electron was worth about +3.6 mm/s of shift, and a p electron −0.4."]}, "run_times": {"this_property": ["r²SCAN single point with electric field gradients (12 atoms, 576 k-points): 17 s on 16 vCPUs (AMD EPYC).", "r²SCAN single point with electric field gradients (12 atoms, 243 k-points): 21 s on 4 vCPUs (AMD EPYC).", "r²SCAN single point (12 atoms, 243 k-points): 32 s on 4 vCPUs (AMD EPYC).", "Together these used 8.1 vCPU-minutes."]}}